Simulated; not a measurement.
{"formula": "NaBa2AgO4", "space_group": "P4/mmm", "property": "relaxed structure and formation energy", "method": {"name": "r²SCAN", "program": "dft", "known_error": "On oxides and halides in our tests, it missed measured formation enthalpies by 0.07 eV per atom and volumes by 1% on average. Its competing phases and elements may have used any of our builds. Put on one zero, their energies agreed within 0.13 meV per atom in nine of ten, but about one magnetic run in fifty ended in another state."}, "notes": ["A learned potential took the relaxation's first steps, and DFT finished it. No distortion of lower symmetry was looked for, except any that an order of spins or orbitals brings, so the crystal may be unstable against one.", "The hull is built from a list of measured and predicted phases of these elements, in the same method. Most of those were relaxed by a learned potential and then loosely by DFT, which in a few left the potential's cell as it was.", "In our tests the cohesive energies of 22 transition metals missed by 0.4 eV per atom on average, and a compound carries its elements' errors in proportion.", "The formation energy is relative to bcc Na, fcc Ag, bcc Ba and O₂ molecules.", "Our list of phases has no other structure of this formula, so none was compared.", "In our tests on oxides and fluorides of Cu or Ag that is beyond divalent, the gap in r²SCAN was typically 45 to 65% narrower than HSE06's, which may itself be too wide."], "values": {"formation_energy_eV_per_atom": -1.87, "energy_above_hull_meV_per_atom": 0, "cohesive_energy_eV_per_atom": 4.29, "band_gap_eV": 1.19, "gap_is_direct": true, "least_direct_gap_eV": 1.19, "density_g_per_cm3": 5.82, "volume_Å3_per_atom": 16.74, "magnetic_order": "none", "dimensions_of_bonding": 3, "is_polar": false, "nearest_neighbours_Å": {"Ag–O": 2.02, "Na–O": 2.26, "Ba–O": 2.82}, "neighbours": {"Na": "4 O at 2.26 Å [NaO₄ square]", "Ag": "4 O at 2.02 Å [AgO₄ square]", "Ba": "8 O at 2.82 Å [BaO₈ cube]", "O": "1 Ag at 2.02 Å, 1 Na at 2.26 Å and 4 Ba at 2.82 Å"}, "shortest_distances_of_other_pairs_Å": {"Na–Ba": 3.54, "Ag–Ba": 3.54, "Na–Na": 3.65, "Ag–Ag": 3.65, "Ba–Ba": 3.65}, "lowest_mixture_of_other_formulas": [{"formula": "Ba2AgO3", "space_group": "Immm", "share_of_atoms": 0.5, "formation_energy_eV_per_atom": -2.044, "structure_is_by_analogy": true}, {"formula": "Na3AgO3", "space_group": "P4_2/mnm", "share_of_atoms": 0.292, "formation_energy_eV_per_atom": -1.114, "structure_is_by_analogy": true}, {"formula": "BaO2", "space_group": "I4/mmm", "share_of_atoms": 0.125, "formation_energy_eV_per_atom": -2.087, "structure_is_from": "the Materials Project"}, {"formula": "BaO", "space_group": "Fm-3m", "share_of_atoms": 0.083, "formation_energy_eV_per_atom": -2.759, "structure_is_from": "the Materials Project"}], "energy_above_that_mixture_meV_per_atom": -32}, "structure": {"cell": {"a": 6.058, "c": 3.649}, "sites": [["Na", "1a", 0, 0, 0], ["Ag", "1c", 0.5, 0.5, 0], ["Ba", "2e", 0, 0.5, 0.5], ["O", "4j", 0.2639, 0.2639, 0]], "relaxed_in": "r²SCAN", "before_relaxation": {"source": "a calculated one, made by putting other elements into a structure from the Materials Project or the Crystallography Open Database and relaxing it with the learned potential PET-OMat", "space_group": "P4/mmm", "cell": {"a": 6.129, "c": 3.723}, "sites": [["Na", "1a", 0, 0, 0], ["Ag", "1c", 0.5, 0.5, 0], ["Ba", "2e", 0, 0.5, 0.5], ["O", "4j", 0.2642, 0.2642, 0]]}}, "notes_on_the_results": {"notes": ["Through its 4 O, Na shares edges with 8 Ba, and corners with 4 Ag. Through its 4 O, Ag shares edges with 8 Ba, and corners with 4 Na. Through its 8 O, Ba shares faces with 2 Ba, edges with 4 Na, 4 Ag and 4 Ba, and corners with 8 Ba.", "The relaxed crystal is itself among the listed phases, one from our own calculations.", "No lower state came from starting with parallel or opposed spins.", "The band gap is direct, at M."]}, "run_times": {"relaxation_and_ground_state": ["r²SCAN single point, 5 runs: from 3 s (8 atoms, 72 k-points, light settings) to 5 s (8 atoms, 252 k-points) on 4 vCPUs (AMD EPYC), summing to 21 s.", "r²SCAN relaxation (8 atoms, 72 k-points, 4 steps): 14 s on 4 vCPUs (AMD EPYC).", "r²SCAN single point with band energies, 2 runs (8 atoms, 72 k-points): 5 s (bands at 6 k-points) and 10 s (bands at 54 k-points) on 4 vCPUs (AMD EPYC).", "Together these used 3.3 vCPU-minutes."]}}